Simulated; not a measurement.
{"formula": "Y3Pt4Ge6", "space_group": "P2_1/m", "property": "electric field gradients and quadrupole couplings", "method": {"name": "r²SCAN", "program": "dft", "known_error": "In our tests on 74 crystals, 83 quadrupole couplings of various elements lay typically 10% from the measured ones, and within 25% four times in five, though small ones can be far off."}, "notes": ["Spin–orbit coupling is left out, which can move the gradients at and beside Pt. In our tests it moved some heavy elements' by next to nothing, and Bi's in Bi₂Se₃ by over half."], "caution": "Some of these results are doubtful; see the notes after them.", "values": {"sites": null}, "structure": {"cell": {"a": 8.725, "b": 4.323, "c": 13.298, "beta": 99.53}, "sites": [["Y", "2e", 0.066, 0.25, 0.3136], ["Y", "2e", 0.5895, 0.25, 0.3114], ["Y", "2e", 0.7657, 0.25, 0.0621], ["Pt", "2e", 0.1508, 0.25, 0.5901], ["Pt", "2e", 0.4684, 0.25, 0.8753], ["Pt", "2e", 0.6459, 0.25, 0.5987], ["Pt", "2e", 0.9681, 0.25, 0.8747], ["Ge", "2e", 0.1188, 0.25, 0.0655], ["Ge", "2e", 0.1939, 0.25, 0.7772], ["Ge", "2e", 0.3767, 0.25, 0.4988], ["Ge", "2e", 0.4139, 0.25, 0.0658], ["Ge", "2e", 0.6948, 0.25, 0.782], ["Ge", "2e", 0.8736, 0.25, 0.5059]], "relaxed_in": "r²SCAN", "starting_structure": "a calculated one from the Materials Project"}, "ground_state": {"method": "r²SCAN", "program": "dft", "energy_above_hull_meV_per_atom": 0, "magnetic_order": "none"}, "notes_on_the_results": {"notes": ["The gradients are for atoms at rest. Vzz is the tensor's principal value of largest size, in 10²¹ V/m², and η its asymmetry. A site's number counts its element's sites in the structure's order. None is given as a value, since a gradient at Pt didn't settle.", "At Pt1, Vzz = −7.69 towards a neighbouring Ge and η = 0.21. A coarser mesh of k-points changes it by 8%.", "At Pt2, Vzz = +12.7 towards a neighbouring Ge and η = 0.60.", "The gradient at Pt3 didn't settle, since its Vzz of about −2.42 changes by 0.90 on a coarser mesh of k-points.", "At Pt4, Vzz = +12.0 towards a neighbouring Ge and η = 0.68.", "By Löwdin's projections, Pt1's d orbitals hold 8.94 electrons, and dxy + dx²−y² − (dxz + dyz)/2 − dz² is −0.06, with z along the axis of Vzz; Pt2's d orbitals hold 8.93 electrons, and dxy + dx²−y² − (dxz + dyz)/2 − dz² is −0.01, with z along the axis of Vzz; Pt4's d orbitals hold 8.93 electrons, and dxy + dx²−y² − (dxz + dyz)/2 − dz² is −0.01, with z along the axis of Vzz. These counts move charge from anions to cations, so they compare only between sites with like neighbours, and to about 0.03 electron. A positive imbalance makes Vzz more positive, but uneven p orbitals, which aren't counted, often outweigh it.", "Vzz at other sites: Y1 −1.54, Y2 +1.95 (with η = 0.85, so of unsure sign), Y3 −1.87, Ge1 +9.64, Ge2 −1.87, Ge3 −5.55, Ge4 +9.50, Ge5 +11.4, Ge6 −6.51.", "At another element's site that isn't called unsure, a coarser mesh of k-points may change the gradient by up to a quarter, or by 0.04 × 10²¹ V/m² where it is small."]}, "run_times": {"this_property": ["r²SCAN single point with electric field gradients, 2 runs (26 atoms, 800 eV cutoff): 66 s (100 k-points) and 1.8 min (210 k-points) on 16 vCPUs (AMD EPYC).", "r²SCAN single point (26 atoms, 180 k-points): 56 s on 16 vCPUs (AMD EPYC).", "Together these used 61 vCPU-minutes."]}}